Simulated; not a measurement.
{"series": "GaN with 8 Zn on cation sites and 8 X on cation sites, in a cell of 48 formula units, as a film at +2% strain", "what_changes": "the element X", "about": "These values are gathered from the members' own records, and the series may have further members that aren't given here. A pair of members is compared in the methods that have both. The methods disagree on it if two put it in opposite orders, each by more than any stated margin, and it's otherwise too close to tell if one is within that margin. Signs are counted likewise. A percentage is null where the mean size is within the margin. Agreement between methods doesn't show that they're right.", "quantities": [{"quantity": "the wurtzite phase's gap, in eV", "methods_and_checks": ["DFT, from structures that the learned potential PET-MAD proposed. Each semilocal functional has its own relaxations, and any other method is a single point on those of r²SCAN+rVV10. A film is a bulk cell, strained from its own composition's stress-free wurtzite phase. The gap counts a defect's level. The nearest checks against measurements follow. The HSE06 gap, against AlScN, AlBN, AlYN and ZnMgO films: 12% off on 13 values (mark 10%); the changes are 39% off; 7 of 8 go the right way. This missed our marks."], "members": [{"member": "Ti", "r²SCAN+rVV10": 1.67, "r²SCAN": 1.69, "PBEsol": 1.43, "LDA": 1.38, "HSE06": 2.58}, {"member": "Zr", "r²SCAN+rVV10": 1.69, "r²SCAN": 1.7, "PBEsol": 1.29, "LDA": 1.44, "HSE06": 2.54}, {"member": "Hf", "r²SCAN+rVV10": 1.64, "r²SCAN": 1.65, "PBEsol": 1.24, "LDA": 1.41, "HSE06": 2.5}, {"member": "Si", "r²SCAN+rVV10": 1.68, "r²SCAN": 1.68, "PBEsol": 1.24, "LDA": 1.45, "HSE06": 2.61}], "agreement": {"margin": 0.03, "all methods": {"on_each_member's_sign": {"agree": 4, "disagree": 0}, "on_each_pair's_order": {"agree": 0, "disagree": 3, "too_close_to_tell": 3}}, "r²SCAN against r²SCAN+rVV10": {"on_each_member's_sign": {"agree": 4, "disagree": 0}, "on_each_pair's_order": {"agree": 1, "disagree": 0, "too_close_to_tell": 5}, "mean_difference": 0.01, "mean_absolute_difference_as_percent_of_the_mean_size": 0.6, "mean_absolute_difference_in_changes_between_members_as_percent_of_their_mean_size": null}, "PBEsol against r²SCAN+rVV10": {"on_each_member's_sign": {"agree": 4, "disagree": 0}, "on_each_pair's_order": {"agree": 1, "disagree": 0, "too_close_to_tell": 5}, "mean_difference": -0.37, "mean_absolute_difference_as_percent_of_the_mean_size": 22.2, "mean_absolute_difference_in_changes_between_members_as_percent_of_their_mean_size": null}, "LDA against r²SCAN+rVV10": {"on_each_member's_sign": {"agree": 4, "disagree": 0}, "on_each_pair's_order": {"agree": 1, "disagree": 0, "too_close_to_tell": 5}, "mean_difference": -0.25, "mean_absolute_difference_as_percent_of_the_mean_size": 15.0, "mean_absolute_difference_in_changes_between_members_as_percent_of_their_mean_size": null}, "HSE06 against r²SCAN+rVV10": {"on_each_member's_sign": {"agree": 4, "disagree": 0}, "on_each_pair's_order": {"agree": 2, "disagree": 0, "too_close_to_tell": 4}, "mean_difference": 0.888, "mean_absolute_difference_as_percent_of_the_mean_size": 53.1, "mean_absolute_difference_in_changes_between_members_as_percent_of_their_mean_size": null}}}, {"quantity": "the barrier to uniform reversal by the layered hexagonal structure, in meV per formula unit", "methods_and_checks": ["DFT, from structures that the learned potential PET-MAD proposed. Each semilocal functional has its own relaxations, and any other method is a single point on those of r²SCAN+rVV10. A film is a bulk cell, strained from its own composition's stress-free wurtzite phase. A barrier is its top over the starting state, so it leaves out the larger climb from any lower structure on the way. Barriers have no measured values. The nearest checks against measurements follow, for r²SCAN+rVV10. The steepest slope of a uniform reversal's energy against its polarisation, in stress-free cells, against alloy films' coercive fields: 4.0 times as large on 9 values (mark 50%). This missed our marks. In clamped AlScN it's 6 times. Films switch by nuclei and moving walls. That slope's relative changes, against those of coercive fields: the changes are 39% off; 12 of 14 go the right way. This met our marks."], "members": [{"member": "Ti", "r²SCAN+rVV10": 311.5, "r²SCAN": 316.4, "PBEsol": 292.7, "LDA": 302.8, "HSE06": 325.5}, {"member": "Zr", "r²SCAN+rVV10": 278.5, "r²SCAN": 281.8, "PBEsol": 260.6, "LDA": 271.8, "HSE06": 285.4}, {"member": "Hf", "r²SCAN+rVV10": 284.7, "r²SCAN": 288.8, "PBEsol": 268.5, "LDA": 280.3, "HSE06": 296.6}, {"member": "Si", "r²SCAN+rVV10": 479.6, "r²SCAN": 480.2, "PBEsol": 449.0, "LDA": 466.8, "HSE06": 487.9}], "agreement": {"margin": 2.0, "all methods": {"on_each_member's_sign": {"agree": 4, "disagree": 0}, "on_each_pair's_order": {"agree": 6, "disagree": 0}}, "r²SCAN against r²SCAN+rVV10": {"on_each_member's_sign": {"agree": 4, "disagree": 0}, "on_each_pair's_order": {"agree": 6, "disagree": 0}, "mean_difference": 3.22, "mean_absolute_difference_as_percent_of_the_mean_size": 1.0, "mean_absolute_difference_in_changes_between_members_as_percent_of_their_mean_size": 2.2}, "PBEsol against r²SCAN+rVV10": {"on_each_member's_sign": {"agree": 4, "disagree": 0}, "on_each_pair's_order": {"agree": 6, "disagree": 0}, "mean_difference": -20.9, "mean_absolute_difference_as_percent_of_the_mean_size": 6.2, "mean_absolute_difference_in_changes_between_members_as_percent_of_their_mean_size": 7.0}, "LDA against r²SCAN+rVV10": {"on_each_member's_sign": {"agree": 4, "disagree": 0}, "on_each_pair's_order": {"agree": 6, "disagree": 0}, "mean_difference": -8.15, "mean_absolute_difference_as_percent_of_the_mean_size": 2.4, "mean_absolute_difference_in_changes_between_members_as_percent_of_their_mean_size": 4.3}, "HSE06 against r²SCAN+rVV10": {"on_each_member's_sign": {"agree": 4, "disagree": 0}, "on_each_pair's_order": {"agree": 6, "disagree": 0}, "mean_difference": 10.3, "mean_absolute_difference_as_percent_of_the_mean_size": 3.0, "mean_absolute_difference_in_changes_between_members_as_percent_of_their_mean_size": 4.0}}}, {"quantity": "the barrier on the lowest free path found, in meV per formula unit", "methods_and_checks": ["DFT, from structures that the learned potential PET-MAD proposed. Each semilocal functional has its own relaxations, and any other method is a single point on those of r²SCAN+rVV10. A film is a bulk cell, strained from its own composition's stress-free wurtzite phase. A barrier is its top over the starting state, so it leaves out the larger climb from any lower structure on the way. On a free path the rows of atoms needn't reverse in step, so its barrier depends on the cell's size. The main method is r²SCAN+rVV10. The other methods have only the saddle that is highest in the main one. Barriers have no measured values. The nearest checks against measurements follow, for r²SCAN+rVV10. The steepest slope of a uniform reversal's energy against its polarisation, in stress-free cells, against alloy films' coercive fields: 4.0 times as large on 9 values (mark 50%). This missed our marks. In clamped AlScN it's 6 times. Films switch by nuclei and moving walls. That slope's relative changes, against those of coercive fields: the changes are 39% off; 12 of 14 go the right way. This met our marks."], "members": [{"member": "Ti", "r²SCAN+rVV10": 88.9, "r²SCAN": 84.5, "PBEsol": 82.4, "LDA": 87.6, "HSE06": 82.6}, {"member": "Zr", "r²SCAN+rVV10": 82.1, "r²SCAN": 78.5, "PBEsol": 76.2, "LDA": 80.4, "HSE06": 77.1}, {"member": "Hf", "r²SCAN+rVV10": 80.3, "r²SCAN": 75.8, "PBEsol": 75.0, "LDA": 80.5, "HSE06": 73.8}, {"member": "Si", "r²SCAN+rVV10": 99.3, "r²SCAN": 94.2, "PBEsol": 92.2, "LDA": 98.4, "HSE06": 92.4}], "agreement": {"margin": 2.0, "all methods": {"on_each_member's_sign": {"agree": 4, "disagree": 0}, "on_each_pair's_order": {"agree": 5, "disagree": 0, "too_close_to_tell": 1}}, "r²SCAN against r²SCAN+rVV10": {"on_each_member's_sign": {"agree": 4, "disagree": 0}, "on_each_pair's_order": {"agree": 5, "disagree": 0, "too_close_to_tell": 1}, "mean_difference": -4.4, "mean_absolute_difference_as_percent_of_the_mean_size": 5.0, "mean_absolute_difference_in_changes_between_members_as_percent_of_their_mean_size": 7.2}, "PBEsol against r²SCAN+rVV10": {"on_each_member's_sign": {"agree": 4, "disagree": 0}, "on_each_pair's_order": {"agree": 5, "disagree": 0, "too_close_to_tell": 1}, "mean_difference": -6.2, "mean_absolute_difference_as_percent_of_the_mean_size": 7.1, "mean_absolute_difference_in_changes_between_members_as_percent_of_their_mean_size": 9.4}, "LDA against r²SCAN+rVV10": {"on_each_member's_sign": {"agree": 4, "disagree": 0}, "on_each_pair's_order": {"agree": 5, "disagree": 0, "too_close_to_tell": 1}, "mean_difference": -0.925, "mean_absolute_difference_as_percent_of_the_mean_size": 1.2, "mean_absolute_difference_in_changes_between_members_as_percent_of_their_mean_size": 9.6}, "HSE06 against r²SCAN+rVV10": {"on_each_member's_sign": {"agree": 4, "disagree": 0}, "on_each_pair's_order": {"agree": 5, "disagree": 0, "too_close_to_tell": 1}, "mean_difference": -6.18, "mean_absolute_difference_as_percent_of_the_mean_size": 7.0, "mean_absolute_difference_in_changes_between_members_as_percent_of_their_mean_size": 9.2}}}, {"quantity": "the polarisation that reverses by the layered hexagonal structure, in μC/cm²", "methods_and_checks": ["DFT, from structures that the learned potential PET-MAD proposed. Each semilocal functional has its own relaxations, and any other method is a single point on those of r²SCAN+rVV10. A film is a bulk cell, strained from its own composition's stress-free wurtzite phase. The nearest checks against measurements follow, for r²SCAN+rVV10. The polarisation, against the remanent one of AlScN, AlBN, AlYN, AlGdN, GaScN and ZnMgO films: 7% off on 15 values (mark 10%); the changes are 37% off; 6 of 6 go the right way. This met our marks."], "members": [{"member": "Ti", "r²SCAN+rVV10": 122.2, "r²SCAN": 122.0, "PBEsol": 122.1, "LDA": 124.3}, {"member": "Zr", "r²SCAN+rVV10": 111.6, "r²SCAN": 111.8, "PBEsol": 111.5, "LDA": 112.9}, {"member": "Hf", "r²SCAN+rVV10": 113.6, "r²SCAN": 113.8, "PBEsol": 113.6, "LDA": 115.4}, {"member": "Si", "r²SCAN+rVV10": 129.7, "r²SCAN": 129.3, "PBEsol": 129.5, "LDA": 132.0}], "agreement": {"margin": 0.3, "all methods": {"on_each_member's_sign": {"agree": 4, "disagree": 0}, "on_each_pair's_order": {"agree": 6, "disagree": 0}}, "r²SCAN against r²SCAN+rVV10": {"on_each_member's_sign": {"agree": 4, "disagree": 0}, "on_each_pair's_order": {"agree": 6, "disagree": 0}, "mean_difference": -0.05, "mean_absolute_difference_as_percent_of_the_mean_size": 0.2, "mean_absolute_difference_in_changes_between_members_as_percent_of_their_mean_size": 3.5}, "PBEsol against r²SCAN+rVV10": {"on_each_member's_sign": {"agree": 4, "disagree": 0}, "on_each_pair's_order": {"agree": 6, "disagree": 0}, "mean_difference": -0.1, "mean_absolute_difference_as_percent_of_the_mean_size": 0.1, "mean_absolute_difference_in_changes_between_members_as_percent_of_their_mean_size": 1.0}, "LDA against r²SCAN+rVV10": {"on_each_member's_sign": {"agree": 4, "disagree": 0}, "on_each_pair's_order": {"agree": 6, "disagree": 0}, "mean_difference": 1.88, "mean_absolute_difference_as_percent_of_the_mean_size": 1.6, "mean_absolute_difference_in_changes_between_members_as_percent_of_their_mean_size": 5.2}}}]}